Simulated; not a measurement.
{"formula": "SrCaMgSi2O7", "space_group": "P2_1", "property": "Bader charges", "method": {"name": "r²SCAN, with Bader's analysis of the density", "program": "our DFT code", "known_error": "In our tests on over 100 crystals, our DFT code's and VASP's mean charges of an element differed by 0.01 e in the median, and by about 0.3 e at most, in perchlorates, where our DFT code's match a calculation with all the electrons."}, "notes": ["Sites are numbered by element in the order of the structure's list, and are given only where an element's atoms differ by 0.05 e or more.", "A Bader charge is not an oxidation state: in a salt it's usually smaller, and in an alloy it also counts how the atoms share the space.", "Our own script averages the atoms' charges, and gives any maximum of the density on a bond between two like atoms of a non-metal or metalloid to those atoms.", "The remaining notes are on the crystal's structure and ground state.", "The gap in r²SCAN is typically 20 to 30% too narrow, by our tests."], "values": {"mean_charges_e": {"Sr": 1.67, "Ca": 1.66, "Mg": 1.75, "Si": 3.3, "O": -1.67}, "charges_of_unlike_sites_e": {"O1": -1.64, "O2": -1.64, "O3": -1.67, "O4": -1.67, "O5": -1.67, "O6": -1.67, "O7": -1.71}, "mean_basin_volumes_Å3": {"Sr": 17.1, "Ca": 12.5, "Mg": 5.0, "Si": 2.8, "O": 17.0}}, "structure": {"cell": {"a": 5.075, "b": 7.948, "c": 7.895, "beta": 91.08}, "sites": [["Sr", "2a", 0.0132, 0, 0.0874], ["Ca", "2a", -0.005, 0.6573, 0.4153], ["Mg", "2a", 0.4963, 0.8335, 0.7464], ["Si", "2a", 0.4296, 0.4766, 0.6015], ["Si", "2a", 0.4448, 0.1958, 0.8803], ["O", "2a", 0.2395, 0.696, 0.1216], ["O", "2a", 0.255, 0.9834, 0.3997], ["O", "2a", 0.2777, 0.4168, 0.429], ["O", "2a", 0.2941, 0.0247, 0.8207], ["O", "2a", 0.2835, 0.6486, 0.6606], ["O", "2a", 0.3112, 0.2546, 0.056], ["O", "2a", 0.3258, 0.3344, 0.7402]], "relaxed_in": "r²SCAN", "starting_structure": "a calculated one from the Materials Project"}, "ground_state": {"method": "r²SCAN", "program": "our DFT code", "energy_above_hull_meV_per_atom": 11, "magnetic_order": "none"}, "run_times": {"this_property": ["Our DFT code, r²SCAN single point with Bader charges (24 atoms, 128 k-points): 23 s on 16 vCPUs (AMD EPYC)."]}}